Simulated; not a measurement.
{"formula": "CoGaAlO4", "space_group": "P4_1", "property": "band gap", "method": {"name": "HSE06, without phonons or spin–orbit coupling", "program": "dft", "known_error": "In our tests on 44 magnetic insulators of 3d metals, HSE06 missed the measured gap, mostly an edge of absorption, by 0.7 eV on average, and was usually too wide."}, "notes": ["Whether the gap is direct is judged in the zone of the magnetic cell, which is twice as large as the crystal's primitive cell and folds its bands.", "Excitations within a partly filled d shell can absorb light far below this gap.", "The remaining notes are on the crystal's structure and ground state.", "r²SCAN+U can choose the wrong magnetic order, or give one to a crystal that really has none.", "With a U, an order of the d orbitals can distort a crystal far more than it really does."], "structure": {"cell": {"a": 5.818, "c": 8.104}, "sites": [["Co", "4a", 0.0002, 0.245, 0], ["Ga", "4a", 0.2566, 0.7427, 0.1243], ["Al", "4a", 0.2481, 0.4994, 0.7489], ["O", "4a", 0.0152, 0.7271, 0.7549], ["O", "4a", 0.0178, 0.268, 0.7424], ["O", "4a", 0.2674, 0.4845, 0.9842], ["O", "4a", 0.2697, 0.5138, 0.5149]], "relaxed_in": "r²SCAN+U (U = 2.3 eV on Co)", "starting_structure": "a calculated one from the Open Quantum Materials Database"}, "values": {"band_gap_eV": 3.63, "gap_type": "direct", "least_direct_gap_eV": 3.63, "sizes_of_the_largest_moments_within_atomic_spheres_μB": {"Co": 2.6}}, "ground_state": {"method": "r²SCAN+U", "program": "dft", "energy_above_hull_meV_per_atom": 6, "band_gap_eV": 2.89, "magnetic_order": "antiferromagnetic"}, "notes_on_the_results": {"notes": ["The remaining notes are on the crystal's structure and ground state.", "The crystal's structure is within 0.1 Å of space group P4_122.", "The crystal's relaxation began in space group P4_122 with 28 atoms in the primitive cell, and didn't keep that symmetry."]}, "run_times": {"this_property": ["HSE06 single point with band energies (56 atoms, 8 k-points, bands at 3 k-points, spin-polarised): 2.7 min on 32 vCPUs (AMD EPYC)."]}}